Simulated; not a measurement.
{"film": "amorphous In–Ga oxide (In:Ga = 1:2)", "defect": "one H in an oxygen vacancy", "method": "Plane-wave PAW DFT in VASP 6.6.1, with the potentials In_d, Ga_d_GW, Zn, O and H, at 450 eV, in a periodic amorphous cell of about 72 metal atoms, made self-consistent at the one k-point (¼, ¼, ¼). Each run begins with a rough one in PBEsol, which in a charged cell gives a BRMIX warning, as it starts from neutral atoms. Every run is a single point at a structure that r²SCAN relaxed in our DFT code, in a cell that a learned potential had quenched. A defect's structure is a minimum from a search about one site. It needn't be the lowest there, nor its charge the stable one. The cell has one defect for about 100 O, and a uniform background cancels any charge. Its O are matched to the perfect film's by the least movement, which also names any vacant site, and a distance from the defect is from the nearest of that site and its H. r²SCAN and LAK are meta-GGAs, and HSE06 is a screened hybrid. A shift is a core electron's binding energy, as XPS sees it, less its element's mean in the perfect cell. An initial-state shift has no hole, and is that of the depth of r²SCAN's 1s level, for the metals too. A shift with the hole comes from the cost in total energy of taking an electron from one atom's O 1s, In 3d, Ga 2p or Zn 2p shell and out of the cell, while the valence electrons relax, without spin, and the atoms and the other core electrons are held. That cost less the 1s level's depth is set against its mean over eight O, or two atoms of that metal, drawn at random from the perfect cell, and the difference is added to the initial-state shift. A defect's cell is aligned with the perfect one on the levels of the half of the atoms that lie furthest from the defect. The atoms described are any hydroxyl's O, the nearest metal to any H on metal and, where electrons are trapped, the nearby metal or pair of metals whose spheres gain most s electrons in r²SCAN. Beside an H, those must also match the metals that hold the electrons in our DFT code. If that leaves no O or no metal, the most changed one is added, which is that within 4 Å whose 1s level the defect moves most, up or down. In, Ga and Zn count as bonded to O within 2.65, 2.35 and 2.5 Å, and to H within 2.45, 2.2 and 2.25, and H to O within 1.3.", "film's_making": "The film is modelled by 8 cubic, periodic and stoichiometric cells of 180 atoms, with no surface and no hydrogen of their own. A learned potential cooled each from a melt, at 10 K/ps from 1,900 to 700 K, at no pressure. r²SCAN relaxed the cells to zero pressure, though a cube keeps a shear stress of about 1 GPa, and aged them: it put a vacancy (neutral, and +2) or a proton at each O, or a hydride beside each metal atom, relaxed, undid that and relaxed again, and kept any form that was over 0.04 eV lower with no O–O or metal–metal bond. A wider search can still find lower ones. A sputtered or ALD film isn't made so, and its structure may differ.", "known_errors": "An initial-state shift can have the wrong sign beside a defect: in our first 450 or so defects, r²SCAN's hole added 0.4 to 1.0 eV at a hydroxyl, and took 0.3 to 1.0 eV from a metal with trapped electrons, 0.2 ± 0.1 from a hydride's metal and 0.1 ± 0.2 from an O beside a vacancy. Beside a charged defect that was alone, with no free carriers, the shifts would be roughly 0.2 eV higher for each positive charge and lower for each negative one, which can be 100% of them, and that isn't added. The few drawn atoms leave the zero of the shifts with a hole unsure by about 0.04 eV, or 8% of a shift of 0.5 eV. In five defects' cells, a cutoff of 600 eV or four k-points moved r²SCAN's shifts by at most 0.01 eV, or 2% of their mean size. Between gases, such shifts were within about 5% of those of PySCF with all electrons, though each metal had only two or three gases. No larger cell was tried, and no second code has repeated a film.", "lab_check": "Against hydroxyls' measured O 1s shifts in eight crystalline hydroxides and oxyhydroxides, r²SCAN's were 14% (0.16 eV) off on average, mostly too small, which passes our bar of 25%. LAK's and HSE06's were 12% off. In amorphous InGaZnO₄, ZnGa₂O₄ and ZnAl₂O₄, seven separations of O 1s from a metal's line, less the same in that metal's own oxide, were 92% (0.23 eV) off in r²SCAN, which misses that bar, though the sources themselves scatter by 0.1 to 0.3 eV. The shifts of metal–metal bonds in GaSe and InSe had the right sign and were 33% too small, but are too few for a test. No shift at a vacancy or a hydride was checked.", "series": "XPS shifts: single H atoms in oxygen vacancies in amorphous In–Ga oxide (In:Ga = 1:2)", "cell": {"name": "cell 1, site 165", "atoms_with_no_defect": "In24 Ga48 O108", "side_Å": 13.02, "film's_density_g/cm³": 5.82}, "charge": "−1", "hydrogen_is": "H on metal", "metals_about_the_vacant_site_in_the_perfect_film": "InGa2", "atoms_within_4_Å_of_the_defect_or_described_below,_by_their_numbers_in_this_cell,_xyz_in_Å": "the vacant site: -0.24 0.77 -0.51; H 179: 0.00 0.00 0.00; Ga 36: -1.31 -0.27 0.71; Ga 59: -0.04 2.49 -0.36; In 17: -0.33 1.12 -2.71; O 97: 0.55 2.25 1.40; O 163: 1.08 -0.71 2.21; O 156: 1.70 -1.90 -0.37; O 100: -2.62 -0.80 -0.57; O 129: -0.46 -1.15 -2.63; In 1: 2.19 0.94 1.64; O 147: -2.26 1.13 1.54; O 102: 2.85 0.64 -0.39; O 120: -1.60 -1.53 2.01; O 109: -2.02 3.24 -0.49; Ga 30: 0.50 -2.75 -1.60; Ga 34: 2.61 -0.82 -1.73; O 141: 1.99 0.53 -2.90; Ga 70: 1.79 -2.33 1.47; O 142: -2.47 1.12 -3.12; O 103: -1.33 -3.11 -0.95; O 76: 0.98 4.12 -0.40; Ga 40: -3.27 2.46 0.69; Ga 32: -2.12 -2.00 -2.24; O 84: -0.05 3.05 -3.71; In 19: -3.99 0.44 -1.80; In 12: -2.96 -2.60 0.68", "about_this_form": ["This form is a minimum in r²SCAN, but not in HSE06. Relaxing it in HSE06 in our DFT code led to another structure, with a move of 0.8 Å. All values here, HSE06's included, are at r²SCAN's structure.", "Its H is bonded as at charge +1, and metals nearby trap the two further electrons. Except in Ga-rich films with no In, such forms nearly always lie over their site's form at +1 in HSE06, even with the Fermi level at the conduction edge."], "atoms": [{"line": "O 1s of atom 84", "is": "the most changed O within 4 Å", "neighbours_(and_how_many_O_each_metal_has)": "In at 2.05 Å (6 O), In at 2.19 Å (5 O), In at 2.21 Å (6 O)", "from_the_defect_Å": 3.93, "in_the_perfect_film": "Ga at 2.07 Å (5 O), In at 2.08 Å (6 O), Ga at 2.13 Å (5 O), In at 2.14 Å (6 O)", "moved_from_there_Å": 1.48, "initial-state_shift_in_r²SCAN_eV": -0.66, "of_which_the_change_from_the_perfect_film_eV": -0.67, "shift_with_the_hole_eV": {"r²SCAN": -1.09, "LAK": -1.12, "HSE06": -1.13}}, {"line": "Ga 2p of atom 36", "is": "the nearest metal to an H on metal", "neighbours": "O at 1.84, 1.88 and 1.90 Å; H at 1.51 Å; nearest metal In at 2.85 Å", "from_the_defect_Å": 1.51, "in_the_perfect_film": "O at 1.84, 1.84, 1.86 and 1.87 Å; nearest metal In at 2.88 Å", "moved_from_there_Å": 0.19, "initial-state_shift_in_r²SCAN_eV": -0.22, "of_which_the_change_from_the_perfect_film_eV": -0.08, "shift_with_the_hole_eV": {"r²SCAN": -0.4, "LAK": -0.42, "HSE06": -0.46}}, {"line": "Ga 2p of atom 59", "is": "a metal with a share of the trapped electrons", "neighbours": "O at 1.86, 1.93 and 2.12 Å; nearest metal In at 2.74 Å", "from_the_defect_Å": 1.73, "in_the_perfect_film": "O at 1.88, 1.88, 1.91, 1.96 and 2.07 Å; nearest metal Ga at 2.97 Å", "moved_from_there_Å": 0.25, "s_electrons_gained_in_r²SCAN": 0.19, "initial-state_shift_in_r²SCAN_eV": 0.29, "of_which_the_change_from_the_perfect_film_eV": 0.18, "shift_with_the_hole_eV": {"r²SCAN": -0.27, "LAK": -0.27, "HSE06": -0.29}}, {"line": "In 3d of atom 17", "is": "a metal with a share of the trapped electrons", "neighbours": "O at 2.19, 2.19, 2.27, 2.36 and 2.40 Å; nearest metal Ga at 2.74 Å", "from_the_defect_Å": 2.23, "in_the_perfect_film": "O at 2.12, 2.14, 2.15, 2.17, 2.27 and 2.28 Å; nearest metal Ga at 3.12 Å", "moved_from_there_Å": 0.36, "s_electrons_gained_in_r²SCAN": 0.08, "initial-state_shift_in_r²SCAN_eV": -0.04, "of_which_the_change_from_the_perfect_film_eV": 0.24, "shift_with_the_hole_eV": {"r²SCAN": -0.46, "LAK": -0.48, "HSE06": -0.51}}], "other_atoms_within_4_Å": {"columns": "the atom (and its neighbours), its distance from the defect in Å, its initial-state shift in r²SCAN, and the change in that from the perfect film, in eV", "rows": ["O 97 (InGa2) 2.53 -0.08 0.12", "O 163 (InGa2) 2.56 0.06 -0.06", "O 156 (Ga3) 2.58 0.20 -0.07", "O 100 (In2Ga2, was In2Ga) 2.79 -0.33 0.27", "O 129 (InGa3) 2.87 -0.17 -0.19", "In 1 (5 O) 2.89 0.27 -0.01", "O 147 (Ga3) 2.90 0.42 0.04", "O 102 (InGa2) 2.95 0.19 -0.01", "O 120 (InGa2) 2.99 -0.55 -0.03", "O 109 (Ga3) 3.04 0.76 0.12", "Ga 30 (5 O) 3.22 0.05 0.05", "Ga 34 (5 O) 3.23 0.17 -0.02", "O 141 (InGa2) 3.28 -0.36 -0.17", "Ga 70 (5 O) 3.29 0.01 0.01", "O 142 (In2Ga) 3.46 -0.79 0.03", "O 103 (In2Ga2) 3.52 -0.29 0.11", "O 76 (InGa3) 3.56 0.02 0.15", "Ga 40 (4 O) 3.66 0.36 0.10", "Ga 32 (5 O) 3.67 -0.49 -0.09", "In 19 (6 O) 3.98 -0.38 0.12", "In 12 (6 O) 4.00 -0.33 0.23"]}, "initial-state_shifts_in_r²SCAN_of_the_cell's_107_O": {"mean_change_from_the_perfect_film_of_the_14_within_4_Å_eV": -0.03, "greatest_eV": {"here": 0.76, "at_the_same_sites_in_the_perfect_film": 0.63}, "number_over_+0.8_eV": {"here": 0, "at_the_same_sites_in_the_perfect_film": 0}}, "rough_addition_to_the_shifts_beside_the_defect_if_it_were_alone,_with_no_background_or_free_carriers,_as_a_point_charge_in_the_film's_calculated_static_permittivity_eV": -0.2, "mean_seconds_for_one_hole_on_16_vCPUs,_with_the_last_two_starting_from_r²SCAN's_orbitals": {"the start in PBEsol": 243, "r²SCAN": 400, "LAK": 554, "HSE06": 2566}, "run_times": ["r²SCAN ground state, with core levels and field gradients, in VASP, 2 runs (180 atoms): 533 to 711 s each on 16 vCPUs (AMD EPYC).", "single points with a core hole in r²SCAN, then LAK, then HSE06, in VASP, 4 runs (180 atoms): 3,000 to 4,239 s each on 16 vCPUs (AMD EPYC, Intel Xeon).", "LAK ground state, with core levels and field gradients, in VASP (180 atoms): 884 s on 16 vCPUs (AMD EPYC).", "HSE06 ground state, with core levels and field gradients, in VASP (180 atoms): 3,571 s on 16 vCPUs (Intel Xeon)."]}